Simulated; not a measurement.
{"formula": "BaU2O7", "space_group": "I4_1/amd", "property": "effective masses", "method": {"name": "r²SCAN without spin–orbit coupling or phonons, as the bare bands' conductivity masses, averaged over each edge's carriers at 300 K", "program": "The DFT code and BoltzTraP2 26.3.1"}, "notes": ["A carrier's mass is the harmonic mean over directions.", "The distance to the next band is the least at one k-point, among the states within 0.1 eV of the edge.", "Values are capped at 50 mₑ. A heavier mass is only rough, and the interpolation's noise can make it far too light.", "In reality an actinide's 5f bands are much changed by spin–orbit coupling and by correlation, which are left out, so the figures for any edge that is made of them are only a rough guide.", "Coordinates of k are in the reciprocal axes of the conventional cell.", "The remaining notes are on the crystal's structure and ground state.", "Where empty 5f levels set the gap, that in r²SCAN can be far narrower than a hybrid functional's, and we haven't tested it against measurement.", "With spin–orbit coupling a gap in r²SCAN is usually too narrow, so it needn't be nearer the real one than the gap without."], "caution": "Some of these results are doubtful; see the notes after them.", "values": {"electron_mass_mₑ": 15, "electron_masses_by_direction_mₑ": {"in the ab plane": 10, "along c": "over 50"}, "electron_density_of_states_mass_mₑ": 24, "effective_density_of_conduction_states_at_300_K_per_cm3": 2.9e+21, "conduction_bottom_at": "Γ", "distance_to_the_next_conduction_band_eV": 0.0, "hole_mass_mₑ": 6.6, "hole_masses_by_direction_mₑ": {"in the ab plane": 4.6, "along c": 39}, "hole_density_of_states_mass_mₑ": 11, "effective_density_of_valence_states_at_300_K_per_cm3": 9.2e+20, "valence_top_at": "zone-boundary point k = (0, 0, 1)", "distance_to_the_next_valence_band_eV": 0.0}, "structure": {"origin_choice": 2, "cell": {"a": 7.16, "c": 11.995}, "sites": [["Ba", "4a", 0, 0.75, 0.125], ["U", "8d", 0, 0, 0.5], ["O", "4b", 0, 0.25, 0.375], ["O", "8e", 0, 0.25, 0.1539], ["O", "16f", 0.2383, 0, 0]], "relaxed_in": "r²SCAN", "starting_structure": "a calculated one from the Materials Project"}, "ground_state": {"method": "r²SCAN", "program": "dft", "energy_above_hull_meV_per_atom": 0, "magnetic_order": "none"}, "notes_on_the_results": {"notes": ["Electrons, whose edge lies at Γ: 10.3 mₑ in the ab plane and 81 along c, with a harmonic mean of 14.5. Their density-of-states mass, with all bands and valleys, is 23.6 mₑ. Three bands meet at the edge.", "Two bands meet at the valence top.", "With spin–orbit coupling the valence top is at Γ, so the holes' masses may differ from these."], "on_the_method": {"known_error": "We have no test on bands as narrow as its electrons' and holes', whose masses depend strongly on the functional, and whose real carriers often hop as small polarons."}}, "run_times": {"this_property": ["r²SCAN single point with band energies, 2 runs (20 atoms, 32 k-points): 24 s (bands at 1 k-point) and 42 s (bands at 27 k-points) on 4 vCPUs (Intel Xeon).", "r²SCAN single point with band energies, 4 runs (20 atoms, 32 k-points): from 18 s (bands at 135 k-points) to 36 s (bands at 320 k-points) on 16 vCPUs (AMD EPYC), summing to 1.8 min.", "BoltzTraP2, band interpolation and Boltzmann transport (20 atoms, 15 bands, 288 irreducible k-points): 4 s on 4 vCPUs (AMD EPYC).", "Together these used 33 vCPU-minutes."]}}